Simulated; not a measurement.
{"formula": "FeB4O7", "space_group": "P2_1/m", "property": "magnetic ordering temperature, exchange couplings and magnons", "method": {"name": "r²SCAN+U (U = 2.5 eV on Fe) fit to collinear orders' energies, with a classical Monte Carlo", "program": "The DFT code and UppASD 6.0.2", "known_error": "On oxides and fluorides with a U it was mostly too low, and came within a quarter of the measured ordering temperature for 7 of 9 in our first test but only 1 of 11 in a second, where it gave 0.1 to 2 times the measured one, and it was far too high for a ferromagnetic iodide."}, "notes": ["These values belong to the calculated collinear order, which may well not be the real one, and another order would have others.", "The couplings are from the energies of collinear orders, with the relaxed crystal held. 14 runs were made, in cells of up to 96 atoms. The k-meshes have 16 to 32 points.", "The model leaves out anisotropy, which can hold a collinear order against a small gain.", "The Curie–Weiss temperature is much rougher than an ordering temperature, and can have the wrong sign where couplings compete.", "A coupling's neighbours are the number of such pairs that an atom of its first site has, on average.", "With the same couplings, quantum spins S would have mean-field and Curie–Weiss temperatures (S + 1)/S times as large as these classical ones.", "With a U the couplings and magnons may still be too strong. Classical spins order too low, which can hide that in the temperature.", "The remaining notes are on the crystal's structure and ground state.", "In our tests on oxides, the gap in r²SCAN with a U missed measured ones by 0.5 eV on average, and was about as often too wide as too narrow.", "r²SCAN+U can choose the wrong magnetic order, or give one to a crystal that really has none.", "With a U, an order of the d orbitals can distort a crystal far more than it really does."], "caution": "Some of these results are doubtful; see the notes after them.", "structure": {"cell": {"a": 6.322, "b": 5.188, "c": 6.362, "beta": 117.66}, "sites": [["Fe", "2e", 0.2276, 0.25, 0.2258], ["B", "2e", 0.6847, 0.25, 0.9213], ["B", "2e", 0.9188, 0.25, 0.6817], ["B", "4f", 0.296, 0.5002, 0.7056], ["O", "2e", 0.1922, 0.25, 0.756], ["O", "2e", 0.7569, 0.25, 0.1924], ["O", "2e", 0.913, 0.25, 0.9104], ["O", "4f", 0.1913, 0.5228, 0.452], ["O", "4f", 0.4488, 0.5233, 0.1874]], "relaxed_in": "r²SCAN+U (U = 2.5 eV on Fe)", "starting_structure": "a calculated one from the Materials Project"}, "values": {"neel_temperature_K": null, "mean_field_temperature_K": null, "curie_weiss_temperature_K": -14, "model_keeps_the_order": false, "magnon_bandwidth_meV": null, "mean_spins_with_what_they_induce_μB": {"Fe": 4.0}, "chief_couplings": [{"pair": "Fe–Fe", "distance_Å": 3.95, "neighbours": 2, "spins": "half opposed", "J_meV": -0.86}, {"pair": "Fe–Fe", "distance_Å": 4.43, "neighbours": 2, "spins": "half opposed", "J_meV": -0.17}, {"pair": "Fe–Fe", "distance_Å": 5.19, "neighbours": 2, "spins": "opposed", "J_meV": -0.73}]}, "ground_state": {"method": "r²SCAN+U", "program": "dft", "energy_above_hull_meV_per_atom": 7, "magnetic_order": "antiferromagnetic"}, "notes_on_the_results": {"notes": ["They are fitted to E = −Σ J e·e over pairs of unit vectors, so a positive J favours parallel spins. There are 7 couplings, out to 6.4 Å, which take in those of longer bonds. Of the couplings, 4 are too small to tell from none, and taken as none. The fit misses the energies by 0.02 meV per spin, where those energies span 2.5 meV per spin.", "All of one atom's couplings add up to: Fe +1.45 meV. In such a sum each counts as positive where it favours this order. In the model, parallel spins lie 2.5 meV per spin above this order, with the structure held.", "Cooled in UppASD, the model ends in a spiral or canted state, 0.18 meV per spin below this order. That gain is 20.1% of the cooled state's energy. In that state the Fe–Fe pairs at 3.95 Å that are parallel in this order have a mean cosine of −0.34, and the Fe–Fe pairs at 3.95 Å that are opposed in this order have a mean cosine of −0.34.", "In a classical Monte Carlo (UppASD) the cooled state orders at 1.6 K, against 6.9 K in mean field. Since that state isn't the collinear order that was calculated, neither of its temperatures is given as a value. In one direction its order has next to no stiffness, since its layers or chains are hardly coupled or since couplings cancel, and a lone layer or chain of such spins never quite orders. So the Monte Carlo's figure is only an estimate: the temperature at which the order spreads across the finite sample that was simulated, or across one of its layers. Whether and where the real crystal orders would depend on its anisotropy and on quantum fluctuations, which are left out.", "The remaining notes are on the crystal's structure and ground state.", "The crystal's structure is within 0.1 Å of space group Cmcm.", "The crystal's relaxation began in space group Cmcm with 24 atoms in the primitive cell, and didn't keep that symmetry."]}, "run_times": {"this_property": ["r²SCAN+U single point, 14 runs (spin-polarised): from 11 s (48 atoms, 32 k-points) to 45 s (96 atoms, 16 k-points) on 16 vCPUs (AMD EPYC), summing to 7.6 min.", "UppASD, classical Heisenberg Monte Carlo temperature scan with the model's ground state (4 spins and 12 couplings per cell, supercells of some thousands of spins): 90 s on 16 vCPUs (AMD EPYC).", "Together these used 2.4 vCPU-hours."]}}